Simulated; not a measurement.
{"formula": "BeSiAs2", "space_group": "I-42d", "property": "surface energy and band edges", "of": {"face": "(1 0 1)", "terminations": ["half a plane of As, with Be at 0.60 Å beneath it as cut", "half a plane of As, with Be at 0.60 Å beneath it as cut"]}, "method": {"name": "r²SCAN on a slab, with HSE06 for the band edges that are marked so", "program": "dft", "known_error": "In our tests on ten faces, ionisation energies were on average 0.4 eV off in HSE06 and 0.8 in r²SCAN, and up to 1.1 and 1.7 too low (MgO), and seven faces' affinities 0.3 and 0.4 eV off on average, and up to 0.9 and 1.2; the surface energy is untested."}, "notes": ["The band edges are the crystal's own, and leave out the face's states in the gap, which either side may hold.", "The cut leaves half of one plane on each side, and a face that ends in a whole plane can have very different values.", "The cut breaks 9.4 Be–As (2.26 Å) and 3.1 Si–As (2.36 Å) bonds per nm², for the two new faces together.", "The slab's two sides end in the same planes, but their atoms may lie differently, so its energy and stress are their means, and any pair of numbers has one for each.", "The slab is bare and stoichiometric. A learned potential (PET-OMat) chose its cut and starting positions, from which r²SCAN relaxed it, with its middle held. A reconstruction may have been missed.", "The remaining notes are on the crystal's structure and ground state.", "The gap in r²SCAN is typically 20 to 30% too narrow, by our tests."], "caution": "Some of these results are doubtful; see the notes after them.", "structure": {"cell": {"a": 5.334, "c": 10.646}, "sites": [["Be", "4a", 0, 0, 0], ["Si", "4b", 0, 0, 0.5], ["As", "8d", 0.2331, 0.25, 0.125]], "relaxed_in": "r²SCAN", "starting_structure": "a calculated one from the Materials Project", "slab": {"atoms": 80, "thickness_A": 23.8, "surface_cell": {"a": 6.52, "b": 9.97, "gamma": 102.5}}}, "values": {"mean_surface_energy_J_per_m2": 1.15, "ionisation_energy_eV": [4.9, 4.88], "electron_affinity_eV": [3.58, 3.56], "ionisation_energy_hse06_eV": [5.09, 5.06], "electron_affinity_hse06_eV": [3.43, 3.4], "empty_surface_states_below_conduction_bottom_eV": 0.88, "mean_tensile_surface_stress_averaged_over_directions_N_per_m": 2.7, "outer_atoms_move_out_from_slab_middle_A": [{"As": -0.14}, {"As": -0.07}]}, "ground_state": {"method": "r²SCAN", "program": "dft", "energy_above_hull_meV_per_atom": 0, "magnetic_order": "none"}, "notes_on_the_results": {"notes": ["Relaxing forms new Be–Si bonds of 2.39 Å.", "It moves Be atoms by up to 1.0 Å, so the values are of a face that has rearranged, and may no longer end as it was cut.", "Another cut of this face gives 1.31 J/m², as the mean of its two sides.", "Another cut of this face gives 1.17 J/m²."]}, "run_times": {"this_property": ["The learned potential PET-OMat, first guess at the structure, which DFT may not use (8 atoms): 8 s on 4 vCPUs (AMD EPYC).", "The learned potential PET-OMat, screening and relaxations of candidate slabs, 3 runs (at most 128 atoms): from 39 s (1 face) to 3.1 min (13 faces) on 16 vCPUs, summing to 4.7 min.", "r²SCAN relaxation in a fixed cell, 11 runs (cell with vacuum): from 18 s (24 atoms, 9 k-points, 5 steps) to 2.2 min (80 atoms, 12 k-points, 6 steps) on 16 vCPUs (AMD EPYC), summing to 11 min.", "r²SCAN single point, 24 runs: from 12 s (16 atoms, 126 k-points) to 3.8 min (80 atoms, 54 k-points, cell with vacuum) on 16 vCPUs (AMD EPYC), summing to 21 min.", "r²SCAN single point, 7 runs: from 12 s (8 atoms, 96 k-points) to 2.6 min (8 atoms, 1,386 k-points) on 4 vCPUs, summing to 5.5 min.", "r²SCAN single point with band energies, 4 runs (cell with vacuum): from 61 s (40 atoms, 25 k-points, bands at 20 k-points) to 2.4 min (80 atoms, 18 k-points, bands at 18 k-points) on 16 vCPUs (AMD EPYC), summing to 7.2 min.", "r²SCAN single point with band energies, 2 runs (8 atoms, bands at 1 k-point): 6 s (75 k-points) and 9 s (5×5×5 k-mesh) on 4 vCPUs.", "HSE06 single point with band energies (8 atoms, 5×5×5 k-mesh, bands at 2 k-points): 26 s on 16 vCPUs (AMD EPYC).", "HSE06 single point, 5 runs (cell with vacuum): from 4.8 min (24 atoms, 9 k-points) to 22 min (48 atoms, 6 k-points) on 16 vCPUs (AMD EPYC), summing to 62 min.", "Together these used 29 vCPU-hours.", "These runs were for 6 cuts of its faces together."]}}